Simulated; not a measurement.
{"formula": "Rb2Tl2Se3", "space_group": "C2/m", "property": "electric field gradients and quadrupole couplings", "method": {"name": "r²SCAN+rVV10", "program": "dft", "known_error": "In our tests on 74 crystals, 83 quadrupole couplings of various elements lay typically 10% from the measured ones, and within 25% four times in five, though small ones can be far off."}, "notes": ["The gradients are for atoms at rest. Vzz is the tensor's principal value of largest size. A coupling is the size of eQVzz/h, for the isotope's tabulated quadrupole moment Q (Stone, IAEA, INDC(NDS)-0833, 2021). A site's number counts its element's sites in the structure's order.", "Spin–orbit coupling is left out, which can move the gradients at and beside Tl. In our tests it moved some heavy elements' by next to nothing, and Bi's in Bi₂Se₃ by over half.", "We haven't compared a gradient at Tl with measurement, so the known error doesn't cover it."], "caution": "The crystal's structure or ground state is in some doubt; see the notes after the results.", "values": {"sites": {"Rb": {"Vzz_1e21_V_per_m2": 6.0, "asymmetry": 0.4, "Vzz_axis": "towards a neighbouring Se", "isotope": "87Rb", "quadrupole_coupling_size_MHz": 19.4, "highest_NQR_line_MHz": 9.93}, "Tl": {"Vzz_1e21_V_per_m2": -18.0, "asymmetry": 0.06}, "Se1": {"Vzz_1e21_V_per_m2": 54.0, "asymmetry": 0.09}, "Se2": {"Vzz_1e21_V_per_m2": -6.6, "asymmetry": 0.2}}}, "structure": {"cell": {"a": 16.483, "b": 4.578, "c": 7.827, "beta": 115.8}, "sites": [["Rb", "4i", 0.3962, 0, 0.1591], ["Tl", "4i", 0.1698, 0, 0.2998], ["Se", "2a", 0, 0, 0], ["Se", "4i", 0.2161, 0, 0.6935]], "relaxed_in": "r²SCAN+rVV10", "starting_structure": "a calculated one from the Alexandria database"}, "ground_state": {"method": "r²SCAN+rVV10", "program": "dft", "energy_above_hull_meV_per_atom": 74, "magnetic_order": "none"}, "notes_on_the_results": {"notes": ["The remaining notes are on the crystal's structure and ground state.", "In r²SCAN+rVV10, a gap as narrow as this crystal's is often half the real one, or less."]}, "run_times": {"this_property": ["r²SCAN+rVV10 single point with electric field gradients (7 atoms, 144 k-points): 33 s on 4 vCPUs (Intel Xeon)."]}}